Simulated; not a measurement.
{"formula": "ZnNi4O5", "space_group": "Immm", "property": "magnetic ordering temperature, exchange couplings and magnons", "method": {"name": "r²SCAN linear response, with a classical Monte Carlo", "program": "The DFT code and UppASD 6.0.2"}, "notes": ["These values belong to the calculated collinear order, which may well not be the real one, and another order would have others.", "The spins are turned slightly, with all the electrons free to relax, and the energy is mapped on E = −Σ J e·e over pairs of unit vectors, so a positive J favours parallel spins.", "The response leaves out the U with which the crystal was relaxed.", "The model leaves out anisotropy, which can hold a collinear order against a small gain.", "The Curie–Weiss temperature is much rougher than an ordering temperature, and can have the wrong sign where couplings compete.", "A coupling's neighbours are the number of such pairs that an atom of its first site has, on average.", "With the same couplings, quantum spins S would have mean-field and Curie–Weiss temperatures (S + 1)/S times as large as these classical ones.", "An element's sites are numbered as they come in the structure.", "The remaining notes are on the crystal's structure and ground state.", "In our tests on oxides of divalent Mn or Ni, the gap in r²SCAN with a U was mostly too narrow, by up to 1.8 eV.", "r²SCAN+U can choose the wrong magnetic order, or give one to a crystal that really has none."], "values": {"neel_temperature_K": null, "mean_field_temperature_K": null, "curie_weiss_temperature_K": -398, "model_keeps_the_order": false, "magnon_bandwidth_meV": null, "mean_spins_with_what_they_induce_μB": {"Ni1": 1.9, "Ni2": 1.86}, "chief_couplings": [{"pair": "Ni1–Ni2", "distance_Å": 2.95, "neighbours": 1, "spins": "opposed", "J_meV": 2.3}, {"pair": "Ni1–Ni2", "distance_Å": 2.97, "neighbours": 4, "spins": "half opposed", "J_meV": 2.7}, {"pair": "Ni1–Ni2", "distance_Å": 4.19, "neighbours": 2, "spins": "opposed", "J_meV": -25.8}, {"pair": "Ni1–Ni1", "distance_Å": 2.96, "neighbours": 4, "spins": "half opposed", "J_meV": 2.4}, {"pair": "Ni1–Ni1", "distance_Å": 2.97, "neighbours": 2, "spins": "parallel", "J_meV": 2.9}, {"pair": "Ni1–Ni1", "distance_Å": 4.2, "neighbours": 2, "spins": "opposed", "J_meV": -25.5}, {"pair": "Ni2–Ni2", "distance_Å": 2.98, "neighbours": 3, "spins": "33% opposed", "J_meV": 2.4}, {"pair": "Ni2–Ni2", "distance_Å": 4.2, "neighbours": 2, "spins": "opposed", "J_meV": -24.5}, {"pair": "Ni2–Ni2", "distance_Å": 4.22, "neighbours": 2, "spins": "opposed", "J_meV": -23.2}]}, "structure": {"cell": {"a": 2.974, "b": 4.195, "c": 14.848}, "sites": [["Zn", "2a", 0, 0, 0], ["Ni", "4i", 0, 0, 0.2008], ["Ni", "4i", 0, 0, 0.3994], ["O", "2d", 0.5, 0, 0.5], ["O", "4j", 0.5, 0, 0.102], ["O", "4j", 0.5, 0, 0.3003]], "relaxed_in": "r²SCAN+U (U = 2.4 eV on Ni)", "starting_structure": "a calculated one from the Materials Project"}, "ground_state": {"method": "r²SCAN+U", "program": "dft", "energy_above_hull_meV_per_atom": 24, "magnetic_order": "antiferromagnetic"}, "notes_on_the_results": {"notes": ["In this calculation it is an insulator.", "All of one atom's couplings add up to: Ni1 +102, Ni2 +144 meV. In such a sum each counts as positive where it favours this order. The model fades them out between 7 and 14 Å, and each sum is of the faded ones, though the chief couplings are given whole. In the model, parallel spins lie 113 meV per spin above this order, with the structure held.", "Cooled in UppASD, the model ends in a spiral or canted state, 0.68 meV per spin below this order. That gain is 1.1% of the cooled state's energy. In that state the Ni1–Ni2 pairs at 2.97 Å that are opposed in this order have a mean cosine of 0.00, and the Ni1–Ni2 pairs at 2.97 Å that are parallel in this order have a mean cosine of 0.00.", "In a classical Monte Carlo (UppASD) the cooled state orders at 311 K, against 497 K in mean field. Since that state isn't the collinear order that was calculated, neither of its temperatures is given as a value.", "The response is on a k-mesh of 120 points, with a smearing of 0.05 eV.", "For Cr, Mn, Fe and Ni, r²SCAN's couplings are usually too strong (judging by Alaei et al., arXiv:2504.15764). Classical spins order too low, which partly hides that in the temperature."]}, "run_times": {"this_property": ["r²SCAN single point (20 atoms, 96 k-points, spin-polarised, light settings): 9 s on 16 vCPUs (AMD EPYC).", "r²SCAN single point with exchange couplings (20 atoms, 120 k-points, spin-polarised): 14 min on 16 vCPUs (Intel Xeon).", "UppASD, classical Heisenberg Monte Carlo temperature scan with the model's ground state (8 spins and 2,000 couplings per cell, supercells of some thousands of spins): 4.5 min on 2 vCPUs (AMD EPYC).", "Together these used 4.0 vCPU-hours."]}}